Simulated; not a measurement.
{"formula": "Ag3Co(CN)6", "space_group": "P-31m", "property": "band gap under pressure", "method": {"name": "r²SCAN, from cells of slightly less and more volume with the shape and atoms relaxed, at 0 K", "program": "dft", "known_error": "In our tests of r²SCAN on nine mostly stiff crystals without moments, the gap's dE/d ln V was on average 1.0 eV from the measured one and its dE/dP 7 meV per GPa, though a soft crystal's error per GPa can be many times that."}, "notes": ["The remaining notes are on the crystal's structure and ground state.", "The gap in r²SCAN is typically 20 to 30% too narrow, by our tests."], "caution": "The crystal's structure or ground state is in some doubt; see the notes after the results.", "values": {"gap_slope_with_pressure_meV_per_GPa": -234, "gap_slope_with_log_volume_eV": 1.87, "least_direct_gap_slope_with_log_volume_eV": 1.23, "hydrostatic_bulk_modulus_GPa": 8.0}, "measured": ["Measured: bulk modulus 6.5 GPa.", "Measured: bulk modulus 6.5 GPa (295 K, high-pressure neutron powder diffraction)."], "structure": {"cell": {"a": 6.658, "c": 7.411}, "sites": [["Ag", "3f", 0.5, 0, 0], ["Co", "1b", 0, 0, 0.5], ["C", "6k", 0.2218, 0, 0.3462], ["N", "6k", 0.3455, 0, 0.2366]], "relaxed_in": "r²SCAN", "starting_structure": "a calculated one from the Materials Project"}, "ground_state": {"method": "r²SCAN", "program": "dft", "energy_above_hull_meV_per_atom": 370, "band_gap_eV": 3.49, "magnetic_order": "none"}, "notes_on_the_results": {"notes": ["With 2% less and more volume (steps of 0.02 in ln V), and the shape and atoms relaxed, the pressure changes by +0.17 and −0.15 GPa, which is a bulk modulus of 8.0 GPa. Each 1% of volume changes a by 0.69% and c by −0.38%.", "The r²SCAN gap changes by −38 meV when squeezed and by +37 meV when stretched, so dE/d ln V is 1.87 eV and dE/dP is −234.1 meV per GPa.", "The least direct gap changes by −25 meV when squeezed and by +24 meV when stretched, so its dE/d ln V is 1.23 eV and its dE/dP is −154.0 meV per GPa.", "The remaining notes are on the crystal's structure and ground state.", "The crystal's relaxation moved far from the starting structure."]}, "run_times": {"this_property": ["r²SCAN relaxation in a fixed cell, 5 runs (16 atoms, 150 k-points): from 7 s (1 step) to 12 s (3 steps) on 16 vCPUs (AMD EPYC), summing to 53 s.", "r²SCAN single point with band energies, 3 runs (16 atoms, 48 k-points, bands at 33 k-points): 10 to 11 s each on 4 vCPUs (AMD EPYC), summing to 32 s.", "Together these used 16 vCPU-minutes."]}}